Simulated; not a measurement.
{"formula": "Au2Zn2Sn", "space_group": "I4/mmm", "property": "orbital make-up of the electronic states", "method": {"name": "r²SCAN, with Löwdin's projections of the states", "program": "our DFT code", "known_error": "In our tests on 61 crystals, our DFT code and VASP agreed within 0.05 eV on a centre and 1 point on a share nine times in ten, but another choice of orbitals often changes a share by 10 to 60% of itself, and typically moves a centre by 0.1 eV, or by 0.3 for an early metal's d and 0.7 for a metal's p."}, "notes": ["Our DFT code projects the states on free atoms' orbitals, made orthogonal by Löwdin's method, and our own script averages over energy, so counts and shares are approximate.", "A shell's centre is the mean energy of the middle 80% of its filled states, over all its element's atoms, and its marks are the means around their 10% and 90% points. Its count includes its share of the bonds, so a formally empty shell has one too.", "In our tests against measurement (in arXiv:1505.05245 and arXiv:2007.11150), r²SCAN put the d states of Zn and Cd 1.6 to 3.2 eV too high.", "Energies are from the Fermi level, and states are counted down to −12 eV, or −17 for Zn 3d, Sn 5s and Sn 5p. A shell may have gaps between its marks, so its centre is a mean and needn't be a level. Weight in a distant band can pull a mark far out, and the centre too.", "Densities of states are of both spins, and are converged to about 5%, except beside narrow peaks and in dips. Those at the Fermi level are averaged over about 0.1 eV, so beside a steep edge they take in its tail.", "These states are calculated without spin–orbit coupling, which would split Au 5d and Sn 5p."], "caution": "Some of these results are doubtful; see the notes after them.", "values": {"filled_shells": {"Au 5d": {"electrons_per_atom": 9.7, "centre_eV": -5.09, "lower_mark_eV": -6.8, "upper_mark_eV": -3.8}, "Zn 3d": {"electrons_per_atom": 10.0, "centre_eV": -7.71, "lower_mark_eV": -8.2, "upper_mark_eV": -6.8}, "Sn 5s": {"electrons_per_atom": 1.8, "centre_eV": -6.75, "lower_mark_eV": -9.7, "upper_mark_eV": -1.9}, "Sn 5p": {"electrons_per_atom": 2.8, "centre_eV": -3.42, "lower_mark_eV": -7.4, "upper_mark_eV": -0.5}}, "states_at_the_fermi_level_per_eV_per_atom": 0.28, "mean_states_per_eV_per_atom_in_ranges_from_the_fermi_level": {"−1.5 to 0 eV": 0.32, "−0.3 to 0 eV": 0.26, "0 to 0.3 eV": 0.29, "0 to 1.5 eV": 0.32}, "shares_at_the_fermi_level_percent": {"Sn 5p": 37, "Au 5d": 9, "Sn 5s": 4, "Zn 3d": 1, "the rest": 49}, "states_at_the_fermi_level_per_eV_per_atom_of_its_element": {"Au 5d": 0.064, "Zn 3d": 0.005, "Sn 5s": 0.058, "Sn 5p": 0.52}}, "structure": {"cell": {"a": 3.795, "c": 13.003}, "sites": [["Au", "4e", 0, 0, 0.3906], ["Zn", "4d", 0, 0.5, 0.25], ["Sn", "2a", 0, 0, 0]], "relaxed_in": "r²SCAN", "starting_structure": "a calculated one from the Alexandria database"}, "ground_state": {"method": "r²SCAN", "program": "our DFT code", "energy_above_hull_meV_per_atom": 59, "magnetic_order": "none"}, "notes_on_the_results": {"notes": ["Within 1.5 eV of the Fermi level the density of states, per eV and atom and averaged over about 0.1 eV, is highest (0.37) at −1.00 eV. Within 1.5 eV of the Fermi level it is lowest (0.26) at −0.10 eV.", "The rest of the states lies in shells that aren't named, such as most elements' outer s, or in no orbital, as between the atoms. At the Fermi level it is so large that the named shells are a poor description. Most metals' empty p shells aren't projected on, so their neighbours' counts and shares take in part of that weight."]}, "run_times": {"this_property": ["Our DFT code, r²SCAN single point with density of states (5 atoms, 10×10×10 k-mesh, 18×18×18 k-mesh for the density of states): 13 s on 16 vCPUs (AMD EPYC)."]}}